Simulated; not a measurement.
{"formula": "Ni2Si(P2O7)2", "space_group": "C2/c", "property": "relaxed structure and formation energy", "method": {"name": "r²SCAN+U (U = 2.4 eV on Ni)", "program": "dft", "known_error": "On oxides and halides with a U in our tests, it missed measured formation enthalpies by 0.03 eV per atom and volumes by 1% on average. Its competing phases and elements may have used any of our builds. Put on one zero, their energies agreed within 0.13 meV per atom in nine of ten, but about one magnetic run in fifty ended in another state."}, "notes": ["A learned potential took the relaxation's first steps, and DFT finished it. No distortion of lower symmetry was looked for, except any that an order of spins or orbitals brings, so the crystal may be unstable against one.", "The hull is built from a list of measured and predicted phases of these elements, in the same method. Most of those were relaxed by a learned potential and then loosely by DFT, which in a few left the potential's cell as it was.", "The energies of the metals with a U, and of O₂, F₂ and Cl₂, each have a shift that is fitted to measured formation enthalpies.", "A label such as P1 counts that element's sites, in the structure's order.", "Our list of phases has no other structure of this formula, so none was compared.", "In our tests on oxides of divalent Mn or Ni, the gap in r²SCAN with a U was mostly too narrow, by up to 1.8 eV.", "r²SCAN+U can choose the wrong magnetic order, or give one to a crystal that really has none."], "values": {"formation_energy_eV_per_atom": -2.347, "energy_above_hull_meV_per_atom": 1, "band_gap_eV": 4.46, "gap_is_direct": true, "least_direct_gap_eV": 4.46, "density_g_per_cm3": 3.32, "volume_Å3_per_atom": 11.75, "magnetic_order": "antiferromagnetic", "kind_of_order_is_decided_in_this_method": true, "net_moment_μB_per_formula_unit": 0.0, "dimensions_of_bonding": 3, "is_polar": false, "nearest_neighbours_Å": {"P–O": 1.48, "Si–O": 1.6, "Ni–O": 1.97}, "neighbours": {"Ni": "6 O at 1.97 to 2.24 Å [NiO₆ octahedron, uneven bonds, angles 78 to 98°]", "Si": "4 O (2 at 1.60 and 2 at 1.61 Å) [SiO₄ tetrahedron]", "P1 and P2": "4 O at 1.48 to 1.60 Å", "O1 and O2": "1 P at 1.55 to 1.57 Å and 1 Si at 1.60 to 1.61 Å (P–O–Si 141 to 169°)", "O3": "2 P at 1.59 and 1.60 Å (132° apart)", "O4 and O5": "1 P at 1.48 Å and 1 Ni at 1.97 Å (P–O–Ni 131 to 136°)", "O6 and O7": "1 P at 1.51 to 1.52 Å and 2 Ni at 2.13 to 2.24 Å"}, "shortest_distances_of_other_pairs_Å": {"Ni–Ni": 3.32}, "lowest_mixture_of_other_formulas": [{"formula": "Si5O(PO4)6", "space_group": "R-3", "share_of_atoms": 0.343, "formation_energy_eV_per_atom": -2.706, "structure_is_from": "the Materials Project"}, {"formula": "NiP2O6", "space_group": "C2/c", "share_of_atoms": 0.343, "formation_energy_eV_per_atom": -2.218, "structure_is_from": "our own calculations"}, {"formula": "Ni2P2O7", "space_group": "P2_1/c", "share_of_atoms": 0.314, "formation_energy_eV_per_atom": -2.1, "structure_is_from": "the Materials Project"}], "energy_above_that_mixture_meV_per_atom": 1}, "measured": ["Measured at 295 K: a = 16.861 Å, b = 4.895 Å, c = 12.193 Å and β = 103.69° (Toubi et al., Acta Crystallographica E, 2009; COD 2222402). The relaxed volume is 1.0% larger. In the measured cell, the relaxed fractional coordinates put every atom within 0.01 Å of its measured place.", "Measured: volume 11.64 Å³/atom (295 K, diffraction)."], "structure": {"cell": {"a": 16.93, "b": 4.91, "c": 12.22, "beta": 103.63}, "sites": [["Ni", "8f", 0.2476, 0.1498, 0.129], ["Si", "4e", 0, 0.8385, 0.25], ["P", "8f", 0.1267, 0.3683, 0.6365], ["P", "8f", 0.1365, 0.1663, 0.4158], ["O", "8f", 0.0456, 0.353, 0.6776], ["O", "8f", 0.0642, 0.0299, 0.3318], ["O", "8f", 0.0955, 0.2172, 0.5186], ["O", "8f", 0.1442, 0.3404, 0.1201], ["O", "8f", 0.1544, 0.4305, 0.3678], ["O", "8f", 0.1946, 0.1968, 0.7073], ["O", "8f", 0.2056, 0.0318, 0.9553]], "relaxed_in": "r²SCAN+U (U = 2.4 eV on Ni)", "before_relaxation": {"source": "a measured one from the Crystallography Open Database", "space_group": "C2/c", "cell": {"a": 16.861, "b": 4.895, "c": 12.193, "beta": 103.69}, "sites": [["Ni", "8f", 0.2475, 0.1492, 0.1292], ["Si", "4e", 0, 0.8389, 0.25], ["P", "8f", 0.1262, 0.3691, 0.6361], ["P", "8f", 0.1362, 0.1665, 0.4157], ["O", "8f", 0.0453, 0.3525, 0.6773], ["O", "8f", 0.0638, 0.0303, 0.3317], ["O", "8f", 0.0952, 0.2189, 0.5182], ["O", "8f", 0.1438, 0.3402, 0.12], ["O", "8f", 0.1543, 0.4297, 0.3676], ["O", "8f", 0.1942, 0.1982, 0.7068], ["O", "8f", 0.2051, 0.0316, 0.9551]]}}, "notes_on_the_results": {"notes": ["Through its 6 O, Ni shares an edge with 1 Ni, and corners with 2 Ni (Ni–O–Ni 122°) and 6 P. Through its 4 O, Si shares corners with 4 P. Through its 4 O, each P shares corners with 3 Ni, 1 Si and 1 P (P–O–P 132°).", "The formation energy is relative to Ni's fitted energy, diamond Si, black P (measured enthalpies usually start from red P or else from white P, which lies higher) and O₂'s fitted energy.", "The relaxed crystal is itself among the listed phases, one from the Materials Project, and the Materials Project or the COD lists a sample in its space group.", "Occupations of the d shells' natural orbitals, out of 1 for each spin, with U = 2.4 eV on Ni: Ni, majority 1.00 × 4, 0.99 and minority 1.00 × 3, 0.13, 0.09.", "The band gap is direct, at the zone-boundary point k = (0.5, 0.5, −0.5). Here k is in the reciprocal axes of the conventional cell."]}, "run_times": {"relaxation_and_ground_state": ["The learned potential PET-OMat, first guess at the structure, which DFT may not use (42 atoms): 12 s on 4 vCPUs (AMD EPYC).", "r²SCAN+U single point, 23 runs: from 8 s (42 atoms, 24 k-points, spin-polarised, light settings) to 1.9 min (42 atoms, 96 k-points, spin-polarised) on 16 vCPUs, summing to 9.9 min.", "r²SCAN+U relaxation (42 atoms, 25 k-points, spin-polarised, 6 steps): 22 s on 16 vCPUs (AMD EPYC).", "r²SCAN+U single point with band energies, 3 runs (42 atoms, 96 k-points, spin-polarised): from 47 s (bands at 15 k-points) to 2.0 min (bands at 106 k-points) on 16 vCPUs (AMD EPYC), summing to 4.1 min.", "Together these used 3.9 vCPU-hours."]}}